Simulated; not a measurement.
{"material": "amorphous Zr₈₃Hf₁₀Al₇ oxide", "family": "amorphous high-κ oxides", "design": {"base": "Zr", "second": "Hf", "second_percent": 10, "third": "Al", "third_percent": 7, "fourth": null, "fourth_percent": 0, "nitrogen": 0}, "nominal_atomic_percent": {"Al": 2.36, "Hf": 3.37, "O": 66.27, "Zr": 27.99}, "method": "One cell of this glass, which learned potentials quenched from the melt and DFT then relaxed. One cell's values scatter about the glass's. Springs kept the hot anions from pairing. So fast a quench leaves more disorder than a real glass has, and the composition may really crystallise or unmix. VASP then calculated the cells in r²SCAN+rVV10 at one k-point, without spin. A cell counts as relaxed if no force is over 0.15 eV/Å. A learned potential proposes how the ions follow a strain or a field, and directions in which it slides are pinned. That can leave one cell's modulus a fifth too high. The moduli are Voigt's averages, an upper bound. Neighbours are counted within 1.32 times the cation's usual distance to its three nearest anions, and their means are over the cations. The mean bond length averages each kind of bond's median. The formation energy is from the elements' crystals and molecules, whose runs had their own cutoff and k-meshes, with no correction. The electrons' responses are plain r²SCAN's. The spectrum is of independent electrons on a finer mesh, with the empty bands raised by HSE06's shift. Tauc's line is fitted where α is 30,000 to 200,000 per cm, and no gap is given where it ends well below the cells' lowest transitions. The index is at 633 nm, from ε∞ in a finite field, with that spectrum's dispersion.", "check_against_measurements": {"summary": "Against measurements on dense films and bulk glasses of oxides and oxynitrides, this method's mean error, and its root-mean-square error in a change, were: density 1% low and 5% (45 cases); Young's modulus 18% low and 21% (29 cases); index 1% high and 3% (34 cases); dielectric constant κ 3% low and 37% (76 cases); Tauc gap 13% low and 23% (31 cases, and 1 with no value). Over amorphous materials of all sorts, they were 1% high and 2% for 50 bond lengths, and 1% high and 13% for 53 coordination numbers. No formation energy or thermal conductivity was compared.", "properties": {"density": {"bar": "met", "least_change_taken_as_resolved": "12%"}, "Young's modulus": {"bar": "missed, with an error in a change of 21% (23% among films), against a bar of 11% and 64% for predicting no change", "least_change_taken_as_resolved": "26%"}, "refractive index": {"bar": "missed, with an error in a change of 4.1% among films, against a bar of 3.5% and 19% for predicting no change", "least_change_taken_as_resolved": "7%"}, "dielectric constant κ": {"bar": "missed, with an error in a change of 37% (45% among films), against a bar of 15% and 90% for predicting no change", "least_change_taken_as_resolved": "57%"}, "Tauc gap": {"bar": "missed, with an error in a change of 23%, against a bar of 9% and 39% for predicting no change", "least_change_taken_as_resolved": "26%"}, "mean bond length": {"bar": "missed, with an error in a change of 2.7% among films, against a bar of 2% and 22% for predicting no change", "least_change_taken_as_resolved": "4%"}, "mean coordination number": {"bar": "missed, with an error in a change of 13% (15% among films), against a bar of 10% and 69% for predicting no change", "least_change_taken_as_resolved": "17%"}}}, "known_limit": "In the comparison with measurements, five of nine films with much La or Zr had a calculated κ of 1.6 to 1.8 times the measured one, though two of LaLuO₃ had a third too little. So a rise in κ that comes from adding either may not be real.", "atoms_in_the_cell": {"Al": 2, "Hf": 4, "O": 67, "Zr": 28}, "density_g_per_cm3": 5.995, "youngs_modulus_gpa": 155.025, "mean_coordination": 6.471, "mean_bond_length_angstrom": 2.112, "formation_energy_ev_per_atom": -3.645, "static_dielectric_constant": 23.667, "refractive_index": 2.192, "tauc_gap_ev": 5.078, "bulk_modulus_gpa": 148.06, "shear_modulus_gpa": 58.478, "electronic_dielectric_constant": 4.642, "hse06_gap_between_levels_at_gamma_ev": 4.944, "failures": [], "structure_from_the_learned_potential": {"cubic_cell_side_angstrom": 10.688, "positions_angstrom": {"Al": [[3.402, 7.0, 0.489], [8.479, 7.19, 5.948]], "Hf": [[5.01, 8.277, 5.61], [1.493, 0.228, 2.543], [4.96, 5.919, 8.573], [2.858, 3.319, 7.127]], "O": [[2.772, 10.024, 1.351], [6.298, 9.303, 7.062], [0.255, 4.237, 0.678], [3.924, 1.564, 6.684], [1.587, 2.283, 2.242], [4.265, 7.458, 7.404], [10.092, 4.246, 8.761], [9.155, 0.733, 7.025], [10.594, 0.409, 1.234], [8.118, 2.808, 8.224], [9.027, 6.931, 9.048], [1.06, 4.194, 3.815], [6.239, 9.084, 0.275], [3.813, 6.664, 4.786], [6.34, 7.399, 9.062], [7.542, 5.181, 10.463], [10.501, 0.85, 3.81], [9.133, 2.57, 0.283], [4.647, 5.876, 10.644], [4.497, 3.04, 8.544], [4.869, 0.634, 0.335], [2.443, 0.645, 4.356], [5.448, 2.83, 3.479], [2.942, 5.377, 8.608], [8.928, 5.607, 6.541], [9.929, 3.158, 5.53], [1.33, 1.67, 6.528], [5.589, 8.558, 3.465], [4.059, 4.95, 6.595], [9.131, 4.477, 3.276], [8.813, 8.716, 1.856], [8.113, 9.669, 4.202], [9.12, 6.924, 4.309], [8.681, 9.475, 9.581], [2.512, 3.61, 0.225], [7.791, 1.592, 3.315], [2.52, 8.616, 5.756], [0.85, 9.003, 3.029], [0.911, 6.882, 8.216], [6.5, 1.226, 5.823], [1.027, 6.407, 2.697], [2.145, 1.02, 10.237], [7.211, 3.616, 1.91], [6.797, 6.834, 1.596], [6.556, 0.703, 8.749], [3.805, 8.444, 10.221], [9.107, 8.607, 6.747], [10.329, 1.22, 9.222], [4.424, 10.139, 5.436], [3.841, 4.912, 2.555], [6.329, 5.343, 3.59], [6.264, 3.735, 5.682], [0.999, 6.74, 5.243], [0.603, 8.663, 10.414], [7.687, 0.567, 0.973], [1.51, 3.055, 8.711], [3.726, 10.227, 8.368], [3.222, 3.121, 4.899], [6.38, 4.699, 7.996], [1.213, 9.731, 8.015], [1.824, 6.27, 0.375], [5.183, 3.18, 0.666], [6.824, 7.376, 5.413], [1.346, 4.601, 6.492], [5.06, 0.367, 2.885], [9.448, 6.45, 0.899], [3.508, 7.695, 2.106]], "Zr": [[10.285, 2.451, 7.549], [2.261, 9.775, 9.846], [1.009, 2.33, 4.561], [7.754, 7.611, 10.615], [1.17, 5.094, 9.456], [8.961, 0.09, 2.627], [2.186, 7.651, 3.84], [8.932, 4.431, 1.14], [8.376, 0.858, 9.732], [7.827, 10.341, 6.123], [7.432, 7.7, 3.345], [2.367, 6.504, 6.772], [6.245, 2.544, 7.448], [4.734, 9.414, 1.665], [7.498, 3.461, 4.035], [2.619, 10.513, 6.588], [5.702, 5.023, 1.55], [5.544, 9.44, 8.959], [1.914, 4.533, 1.996], [4.569, 1.366, 4.7], [10.218, 8.527, 8.465], [0.524, 2.188, 0.15], [0.061, 7.784, 1.474], [3.817, 2.231, 10.225], [8.297, 5.076, 8.496], [4.63, 4.687, 4.617], [6.135, 1.697, 1.738], [10.353, 5.228, 4.909]]}}, "structure_relaxed_by_dft": {"cubic_cell_side_angstrom": 10.677, "positions_angstrom": {"Al": [[3.396, 6.993, 0.484], [8.47, 7.175, 5.94]], "Hf": [[5.007, 8.271, 5.6], [1.503, 0.223, 2.543], [4.937, 5.882, 8.556], [2.847, 3.331, 7.123]], "O": [[2.778, 10.012, 1.341], [6.306, 9.297, 7.057], [0.262, 4.239, 0.684], [3.96, 1.587, 6.71], [1.593, 2.279, 2.246], [4.268, 7.448, 7.402], [10.071, 4.243, 8.757], [9.14, 0.729, 7.027], [10.6, 0.411, 1.232], [8.104, 2.803, 8.214], [9.026, 6.929, 9.038], [1.062, 4.182, 3.824], [6.224, 9.07, 0.264], [3.82, 6.665, 4.78], [6.33, 7.359, 9.05], [7.525, 5.164, 10.46], [10.494, 0.842, 3.799], [9.131, 2.562, 0.283], [4.633, 5.864, 10.632], [4.475, 3.102, 8.549], [4.859, 0.63, 0.35], [2.443, 0.633, 4.36], [5.444, 2.835, 3.471], [2.921, 5.38, 8.602], [8.916, 5.597, 6.539], [9.908, 3.145, 5.521], [1.343, 1.684, 6.533], [5.576, 8.546, 3.477], [4.047, 4.961, 6.594], [9.132, 4.461, 3.269], [8.815, 8.698, 1.833], [8.104, 9.649, 4.177], [9.108, 6.907, 4.301], [8.644, 9.475, 9.55], [2.527, 3.604, 0.237], [7.789, 1.578, 3.314], [2.533, 8.606, 5.749], [0.86, 8.99, 3.012], [0.907, 6.898, 8.21], [6.514, 1.226, 5.802], [1.026, 6.388, 2.71], [2.142, 1.02, 10.226], [7.212, 3.604, 1.914], [6.788, 6.831, 1.591], [6.512, 0.728, 8.743], [3.793, 8.426, 10.195], [9.104, 8.595, 6.72], [10.316, 1.213, 9.204], [4.429, 10.141, 5.459], [3.838, 4.905, 2.556], [6.334, 5.334, 3.588], [6.227, 3.718, 5.677], [0.992, 6.739, 5.242], [0.588, 8.672, 10.394], [7.675, 0.563, 0.957], [1.501, 3.062, 8.714], [3.719, 10.219, 8.359], [3.22, 3.116, 4.907], [6.376, 4.681, 7.972], [1.209, 9.733, 7.991], [1.805, 6.291, 0.379], [5.193, 3.176, 0.657], [6.819, 7.364, 5.415], [1.324, 4.601, 6.504], [5.061, 0.364, 2.898], [9.439, 6.434, 0.89], [3.508, 7.686, 2.1]], "Zr": [[10.269, 2.452, 7.541], [2.254, 9.763, 9.833], [1.008, 2.318, 4.558], [7.752, 7.613, 10.599], [1.15, 5.102, 9.449], [8.959, 0.082, 2.599], [2.184, 7.64, 3.843], [8.926, 4.425, 1.147], [8.354, 0.871, 9.702], [7.829, 10.325, 6.098], [7.424, 7.687, 3.342], [2.357, 6.512, 6.774], [6.212, 2.532, 7.446], [4.738, 9.408, 1.663], [7.498, 3.438, 4.043], [2.62, 10.512, 6.584], [5.705, 5.018, 1.543], [5.529, 9.404, 8.942], [1.916, 4.511, 2.006], [4.583, 1.367, 4.703], [10.201, 8.539, 8.445], [0.524, 2.184, 0.148], [0.082, 7.751, 1.458], [3.82, 2.233, 10.215], [8.274, 5.074, 8.49], [4.629, 4.688, 4.612], [6.134, 1.696, 1.743], [10.338, 5.221, 4.901]]}}, "run_times": ["melt and quench on the learned potential PET-MAD-S 1.6 (with VASP's single points, to correct its pressure), 6 runs (98 to 101 atoms): 5,197 to 9,145 s each on 4 vCPUs (AMD EPYC).", "r²SCAN+rVV10 relaxation in VASP, 6 runs (98 to 101 atoms): 273 to 505 s each on 16 vCPUs (AMD EPYC, Intel Xeon).", "r²SCAN response to a field in VASP, 4 runs (98 to 101 atoms): 923 to 2,390 s each on 16 vCPUs (AMD EPYC, Intel Xeon).", "r²SCAN+rVV10 force constants in VASP, 4 runs (98 to 101 atoms): 450 to 669 s each on 16 vCPUs (AMD EPYC).", "r²SCAN+rVV10 elastic constants in VASP, 6 runs (98 to 101 atoms): 580 to 1,474 s each on 16 vCPUs (AMD EPYC, Intel Xeon).", "HSE06 levels in VASP, 4 runs (98 to 101 atoms): 183 to 241 s each on 16 vCPUs (AMD EPYC, Intel Xeon).", "r²SCAN optical spectrum in VASP, 4 runs (98 to 101 atoms): 668 to 1,100 s each on 16 vCPUs (AMD EPYC)."]}